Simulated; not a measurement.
{"formula": "Ba2LuInS5", "space_group": "Cmc2_1", "property": "electric field gradients and quadrupole couplings", "method": {"name": "r²SCAN+rVV10", "program": "dft", "known_error": "In our tests on 74 crystals, 83 quadrupole couplings of various elements lay typically 10% from the measured ones, and within 25% four times in five, though small ones can be far off."}, "notes": ["The gradients are for atoms at rest. Vzz is the tensor's principal value of largest size. A coupling is the size of eQVzz/h, for the isotope's tabulated quadrupole moment Q (Stone, IAEA, INDC(NDS)-0833, 2021). A site's number counts its element's sites in the structure's order.", "Spin–orbit coupling is left out, which can move the gradients at and beside Lu and In. In our tests it moved some heavy elements' by next to nothing, and Bi's in Bi₂Se₃ by over half.", "The remaining notes are on the crystal's structure and ground state.", "The gap in r²SCAN+rVV10 is typically 20 to 30% too narrow, by our tests."], "caution": "Some of these results are doubtful; see the notes after them.", "values": {"sites": {"Ba1": {"Vzz_1e21_V_per_m2": -8.79, "asymmetry": 0.16, "isotope": "137Ba", "quadrupole_coupling_size_MHz": 50.2, "highest_NQR_line_MHz": 25.2}, "Ba2": {"Vzz_1e21_V_per_m2": 2.43, "asymmetry": 0.96, "isotope": "137Ba", "quadrupole_coupling_size_MHz": 13.9, "highest_NQR_line_MHz": 7.92}, "Lu": {"Vzz_1e21_V_per_m2": 6.03, "asymmetry": 0.56, "isotope": "175Lu", "quadrupole_coupling_size_MHz": 509, "highest_NQR_line_MHz": 106}, "In": {"Vzz_1e21_V_per_m2": 11.8, "asymmetry": 0.78, "Vzz_axis": "towards a neighbouring S", "isotope": "115In", "quadrupole_coupling_size_MHz": 220, "highest_NQR_line_MHz": 34.9}, "S1": {"Vzz_1e21_V_per_m2": 8.32, "asymmetry": 0.95, "isotope": "33S", "quadrupole_coupling_size_MHz": 14.0, "highest_NQR_line_MHz": 7.97}, "S2": {"Vzz_1e21_V_per_m2": 2.2, "asymmetry": 0.62, "isotope": "33S", "quadrupole_coupling_size_MHz": 3.7, "highest_NQR_line_MHz": 1.96}, "S3": {"Vzz_1e21_V_per_m2": 4.83, "asymmetry": 0.61, "isotope": "33S", "quadrupole_coupling_size_MHz": 8.11, "highest_NQR_line_MHz": 4.3}, "S4": {"Vzz_1e21_V_per_m2": -1.4, "asymmetry": 0.9, "isotope": "33S", "quadrupole_coupling_size_MHz": 2.35, "highest_NQR_line_MHz": 1.32}, "S5": {"Vzz_1e21_V_per_m2": 11.9, "asymmetry": 0.01, "isotope": "33S", "quadrupole_coupling_size_MHz": 19.9, "highest_NQR_line_MHz": 9.96}}}, "structure": {"cell": {"a": 4.078, "b": 17.915, "c": 12.858}, "sites": [["Ba", "4a", 0, 0.1159, 0], ["Ba", "4a", 0, 0.1352, 0.3713], ["Lu", "4a", 0, 0.2124, 0.6642], ["In", "4a", 0, 0.4501, 0.2405], ["S", "4a", 0, 0.0531, 0.6306], ["S", "4a", 0, 0.2894, 0.0302], ["S", "4a", 0, 0.3137, 0.3062], ["S", "4a", 0, 0.3555, 0.6822], ["S", "4a", 0, 0.4948, 0.9105]], "relaxed_in": "r²SCAN+rVV10", "starting_structure": "a guess, made by putting other elements into a known structure and scaling its cell"}, "ground_state": {"method": "r²SCAN+rVV10", "program": "dft", "energy_above_hull_meV_per_atom": 6, "magnetic_order": "none"}, "notes_on_the_results": {"notes": ["By Löwdin's projections, In's p orbital along the axis of Vzz holds 0.49 electrons, and the two across it 0.54 each on average. These counts move charge from anions to cations, so they compare only between sites with like neighbours, and to about 0.03 electron. In our tests an imbalance of under 0.2 electron followed the gradient poorly.", "Where the asymmetry is near 1, Vzz's sign and axis say little."]}, "run_times": {"this_property": ["r²SCAN+rVV10 single point with electric field gradients (18 atoms, 120 k-points): 24 s on 16 vCPUs (Intel Xeon).", "r²SCAN+rVV10 single point (18 atoms, 120 k-points): 39 s on 16 vCPUs (Intel Xeon).", "Together these used 17 vCPU-minutes."]}}